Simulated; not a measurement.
{"material": "BaGaGe", "space_group": "P6_3/mmc (194)", "method": "Plane-wave PAW DFT in our DFT code, on a perfect, fully ordered crystal, which may really be disordered, or stable only at another pressure or temperature. The main method, r²SCAN, relaxed it at 0 K within its space group, and searched its primitive cell for a lower electronic or magnetic state. Its Fermi surface is in r²SCAN, PBEsol, LAK (the meta-GGA of Lebeda, Aschebrock and Kümmel), HSE06 and r²SCAN with spin–orbit coupling, all from that structure and any moments, with no further search. Spin–orbit coupling is left out unless it's named. The interpolated bands were cut into sheets at a row of energies, for a thermal mean at 295 K, and Chambers's formula was summed over the electrons' semiclassical orbits on them, without magnetic breakdown. Except in any section on phonons, the scattering isn't calculated. Every state is assumed to have either the same mean free path λ or the same relaxation time, whose size then cancels from the weak-field Hall coefficient.", "definitions": "The Hall tensor R is that of E = (R B) × J, and is negative for electrons. Its mean is a third of its trace. The Hall density is 1/|eR|, from that mean, and counts the carriers only for a single round pocket. ρλ is the resistivity times an equal path, and its mean is that of the mean conductivity. The Hall mobility is the size of the mean R over the mean resistivity, so in an anisotropic metal it mixes directions. It's left out where the anisotropy is extreme, or puts it above the mobility for every choice of axes. The ballistic conductance is per area of the named plane. x lies along a, y in the plane of a and b, and z at right angles to both.", "tests": "Our tests, as shares of a Hall tensor's largest component (or of 0.5e-10 m³/C, if that is more), for assumed scattering: in the main method, finer meshes and sheets moved about 4,000 metals' tensors at 0 K by a median 0.3%, about one in 100 by over 10%, and the worst by 56%. Our own sum over the triangles stands in for the orbits where the usual sheets failed, where ρλ differs over tenfold between directions, or where the tensors at 0 and 295 K lie very far apart. In PBEsol, VASP with BoltzTraP2 repeated 131 cells of up to 8 atoms within a median 2.5% for equal paths and 5% for equal times, though a tenth were over about 20% off, and the worst 73%. The finer settings moved the mean transverse magnetoresistance at 100 T nm by a median 0.3% of itself and up to 20%, where it's over 0.001%. HSE06's k-mesh is twice as coarse as the others', and neither it nor the phonons' meshes were tested.", "lab_check": "Our Hall coefficients missed their lab check, which was fixed beforehand for equal paths. In 15 nonmagnetic compounds at room temperature, two of them silicides and none an aluminide, the main method's differed from the measured ones by a median 59%, with one sign wrong, and 5 of 14 elements' signs were wrong too. For equal times the compounds' differed by 57%, with no sign wrong. With the phonons' own scattering they differed by 39%, with no sign wrong, in the 14 that gave a value. Most of the measurements are of films or were read off figures, and three doubtful ones were left out. Other studies of three of our worst misses, which we looked for only afterwards, differ from those used by up to tenfold and lie nearer to ours, so these figures may overstate our errors up to twofold.", "series": ["Crystals in P6_3/mmc with 4 Ga, 4 Ge and 2+2 X in the primitive cell: Hall coefficients"], "doubts": ["Some of these results are doubtful; see the notes after them."], "with_the_phonons'_scattering": "Its phonons weren't calculated, so its stability is unchecked too.", "Hall_coefficient_at_295_K_for_assumed_scattering_1e-10_m3_C": {"r²SCAN": {"equal_mean_free_paths": {"field along a": -1.1, "field along c": -7.37, "mean": -3.19}, "equal_relaxation_times": {"field along a": 1.06, "field along c": -14.4, "mean": -4.09}}, "PBEsol": {"equal_mean_free_paths": {"field along a": -0.427, "field along c": -6.55, "mean": -2.47}, "equal_relaxation_times": {"field along a": 1.37, "field along c": -18.8, "mean": -5.34}}, "LAK": {"equal_mean_free_paths": {"field along a": -2.24, "field along c": -3.94, "mean": -2.81}, "equal_relaxation_times": {"field along a": 0.0, "field along c": -4.02, "mean": -1.34}}, "HSE06": {"equal_mean_free_paths": {"field along a": -1.87, "field along c": -5.05, "mean": -2.93}, "equal_relaxation_times": {"field along a": -0.051, "field along c": -4.46, "mean": -1.52}}, "r²SCAN with spin–orbit coupling": {"equal_mean_free_paths": {"field along a": -1.11, "field along c": -7.36, "mean": -3.19}, "equal_relaxation_times": {"field along a": 0.977, "field along c": -14.4, "mean": -4.13}}}, "its_mean_for_equal_paths": {"sign": "All 5 methods with a value have it negative, though they share that assumption.", "range_across_methods_1e-10_m3_C": 0.72, "as_percent_of_their_mean_size": 25.0}, "from_that_mean": {"r²SCAN": {"sign": "as of electrons", "Hall_density_1e22_per_cm3": 1.95, "Hall_density_per_atom": 0.544, "Hall_mobility_for_each_nm_of_path_cm2_V_s": 1.28}, "PBEsol": {"sign": "as of electrons", "Hall_density_1e22_per_cm3": 2.53, "Hall_density_per_atom": 0.704, "Hall_mobility_for_each_nm_of_path_cm2_V_s": 1.1}, "LAK": {"sign": "as of electrons", "Hall_density_1e22_per_cm3": 2.22, "Hall_density_per_atom": 0.619, "Hall_mobility_for_each_nm_of_path_cm2_V_s": 1.06}, "HSE06": {"sign": "as of electrons", "Hall_density_1e22_per_cm3": 2.13, "Hall_density_per_atom": 0.593, "Hall_mobility_for_each_nm_of_path_cm2_V_s": 1.14}, "r²SCAN with spin–orbit coupling": {"sign": "as of electrons", "Hall_density_1e22_per_cm3": 1.96, "Hall_density_per_atom": 0.544, "Hall_mobility_for_each_nm_of_path_cm2_V_s": 1.27}}, "by_band_in_r²SCAN_for_equal_paths": {"about": "The bands near the Fermi level, upwards in energy, but for those with next to no part. Two that a screw axis sticks together on a face of the zone count as one.", "bands": [{"percent_of_the_conductivity": 41.7, "part_of_the_mean_Hall_coefficient_1e-10_m3_C": -0.447}, {"percent_of_the_conductivity": 58.3, "part_of_the_mean_Hall_coefficient_1e-10_m3_C": -2.74}]}, "magnetoresistance": {"about": "The rise of the resistivity in a field, in % and to no finer than 0.001, for equal paths. It depends only on the field times the path. A mean is over fields and currents along x, y and z. These values have no lab check.", "transverse_mean": {"r²SCAN": {"100 T nm": 0.94, "1000 T nm": 38.0}, "PBEsol": {"100 T nm": 0.91, "1000 T nm": 42.0}, "LAK": {"100 T nm": 0.78, "1000 T nm": 32.0}, "HSE06": {"100 T nm": 0.83, "1000 T nm": 34.0}, "r²SCAN with spin–orbit coupling": {"100 T nm": 3.4, "1000 T nm": 78.0}}, "longitudinal_mean": {"r²SCAN": {"100 T nm": 0.15, "1000 T nm": 6.6}, "PBEsol": {"100 T nm": 0.17, "1000 T nm": 7.2}, "LAK": {"100 T nm": 0.15, "1000 T nm": 6.4}, "HSE06": {"100 T nm": 0.16, "1000 T nm": 6.7}, "r²SCAN with spin–orbit coupling": {"100 T nm": 0.16, "1000 T nm": 2.9}}, "in_r²SCAN_at_100_T_nm": {"field along x": {"current along x": 0.2, "current along y": 0.36, "current along z": 1.1}, "field along y": {"current along x": 0.36, "current along y": 0.21, "current along z": 1.1}, "field along z": {"current along x": 1.4, "current along y": 1.4, "current along z": 0.053}}}, "Fermi_surface": {"r²SCAN": {"rho_lambda_1e-16_ohm_m2": {"along a": 23.0, "along c": 30.2, "mean": 25.0}, "mean_speed_1e5_m_s": 4.92, "ballistic_conductance_1e15_S_m2": {"(0001)": 0.267, "(10-10)": 0.316, "(11-20)": 0.316, "(10-11)": 0.315}}, "PBEsol": {"rho_lambda_1e-16_ohm_m2": {"along a": 20.4, "along c": 27.9, "mean": 22.4}, "mean_speed_1e5_m_s": 4.7, "ballistic_conductance_1e15_S_m2": {"(0001)": 0.288, "(10-10)": 0.35, "(11-20)": 0.356, "(10-11)": 0.349}}, "LAK": {"rho_lambda_1e-16_ohm_m2": {"along a": 25.5, "along c": 28.7, "mean": 26.5}, "mean_speed_1e5_m_s": 4.88, "ballistic_conductance_1e15_S_m2": {"(0001)": 0.271, "(10-10)": 0.291, "(11-20)": 0.289, "(10-11)": 0.291}}, "HSE06": {"rho_lambda_1e-16_ohm_m2": {"along a": 24.4, "along c": 28.4, "mean": 25.6}, "mean_speed_1e5_m_s": 5.31, "ballistic_conductance_1e15_S_m2": {"(0001)": 0.275, "(10-10)": 0.302, "(11-20)": 0.301, "(10-11)": 0.301}}, "r²SCAN with spin–orbit coupling": {"rho_lambda_1e-16_ohm_m2": {"along a": 23.0, "along c": 31.1, "mean": 25.2}, "mean_speed_1e5_m_s": 4.89, "ballistic_conductance_1e15_S_m2": {"(0001)": 0.261, "(10-10)": 0.315, "(11-20)": 0.316, "(10-11)": 0.314}}}, "at_0_K": {"Hall_coefficient_1e-10_m3_C": {"r²SCAN": {"equal_mean_free_paths": {"field along a": -0.829, "field along c": -7.8, "mean": -3.15}, "equal_relaxation_times": {"field along a": 0.994, "field along c": -14.5, "mean": -4.17}}}, "largest_change_of_a_component_with_finer_meshes_and_sheets_in_r²SCAN": {"equal_mean_free_paths": {"1e-10_m3_C": 0.012, "percent_of_the_largest_component": 0.2}, "equal_relaxation_times": {"1e-10_m3_C": 0.007, "percent_of_the_largest_component": 0.0}}}, "copper_calculated_likewise": {"Hall_coefficient_at_295_K_1e-10_m3_C": {"with_the_phonons'_scattering": {"r²SCAN": -0.399, "PBEsol": -0.389, "RPBE": -0.477}, "equal_mean_free_paths": {"r²SCAN": -0.357, "PBEsol": -0.358, "LAK": -0.35, "HSE06": -0.375}, "equal_relaxation_times": {"r²SCAN": -0.452, "PBEsol": -0.453, "LAK": -0.444, "HSE06": -0.472}}, "transverse_magnetoresistance_at_100_T_nm_percent": {"r²SCAN": 0.027, "PBEsol": 0.027, "LAK": 0.027, "HSE06": 0.028}}, "structure_in_r²SCAN": {"conventional_cell": {"lengths_A": [4.3213, 4.3213, 20.66], "angles_deg": [90.0, 90.0, 120.0]}, "primitive_vectors_A": [[4.3213, 0.0, 0.0], [-2.1607, 3.7424, 0.0], [0.0, 0.0, 20.66]], "fractional_sites": [["Ba", 0.0, 0.0, 0.0], ["Ba", 0.0, 0.0, 0.5], ["Ba", 0.0, 0.0, 0.25], ["Ba", 0.0, 0.0, 0.75], ["Ga", 0.3333, 0.6667, 0.137], ["Ga", 0.6667, 0.3333, 0.637], ["Ga", 0.6667, 0.3333, 0.863], ["Ga", 0.3333, 0.6667, 0.363], ["Ge", 0.3333, 0.6667, 0.615], ["Ge", 0.6667, 0.3333, 0.115], ["Ge", 0.6667, 0.3333, 0.385], ["Ge", 0.3333, 0.6667, 0.885]]}, "notes_on_the_results": {"doubts": ["For a field along at least one axis, the Hall coefficient's sign depends on the scattering."]}, "run_times": ["r²SCAN relaxation of the crystal, with a search for lower electronic states, in our DFT code (12 atoms): 82 s on 32 vCPUs (AMD EPYC).", "r²SCAN Fermi sheets at 295 K, with their orbits in a magnetic field, in our DFT code (12 atoms): 52 s on 16 vCPUs (AMD EPYC).", "r²SCAN Fermi sheets at 0 K, with their orbits in a magnetic field, in our DFT code, 2 runs (12 atoms): 34 to 42 s each on 16 vCPUs (AMD EPYC, Intel Xeon).", "PBEsol Fermi sheets at 295 K, with their orbits in a magnetic field, in our DFT code (12 atoms): 101 s on 16 vCPUs (Intel Xeon).", "LAK Fermi sheets at 295 K, with their orbits in a magnetic field, in our DFT code (12 atoms): 54 s on 16 vCPUs (Intel Xeon).", "HSE06 Fermi sheets at 295 K, with their orbits in a magnetic field, in our DFT code (12 atoms): 106 s on 16 vCPUs (Intel Xeon).", "r²SCAN with spin–orbit coupling Fermi sheets at 295 K, with their orbits in a magnetic field, in our DFT code (12 atoms): 351 s on 16 vCPUs (Intel Xeon)."]}